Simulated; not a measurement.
{"material": "amorphous SiO₂/largely crystalline HfO₂ with an oxide layer of 50% Be and 50% Sn", "family": "dipole layers between amorphous silica and largely crystalline hafnia", "design": {"dopant": "Sn", "codopant": "Be", "share": 50}, "added_cations_1e14_per_cm2": {"Be": 3.63, "Sn": 3.63}, "method": "Learned potentials made this structure. NEP89 quenched the two films, and PET-MAD relaxed them, and then, with every mass set to 25 u, melted the middle of the stack at 5000 K, held it at 3200 K for 4.5 ps, cooled it to 1400 K in 9 ps and then to 100 K, and relaxed it. r²SCAN at 500 eV (PAW, Γ point, dipole correction) then relaxed it for up to 12 steps, towards 0.12 eV/Å. Atoms tagged 0 stayed where the potentials put them, and those tagged 2 moved as one body. The undoped stacks' and crystalline oxides' values were calculated beforehand in the DFT code, with the same PAW files. A threshold shift is the vacuum step of a blank, which is the same stack with a layer of HfO₂, less this stack's.", "check_against_measurements": "This method missed its check: for six elements, differences between mean shifts were 0.32 V off, where 0.25 was allowed and predicting no change gives 0.44. That supports a large change's direction, and not its size. The other quantities are unchecked. No measured shift was compared for Be. No measured shift was compared for Sn.", "limits": "There is no silicon channel, gate metal or fixed charge, and the layer was put at the interface by hand. The potentials have no explicit long-range electrostatics. PET-MAD's energies favour large dipoles more than r²SCAN's do, so it probably exaggerates differences between layers. The slab's free faces can set its gap. The melt's height is fixed by an assumed volume for each oxide, which the added thickness mostly repeats.", "note": "This is one small glass. Its step scatters from glass to glass by 0.6 to 1.2 V, depending on the layer, so only the mean of many is a prediction. A state's shares are as the DFT code divides it among the atoms, and another division would give other shares.", "zero_of_the_shifts": "The blank only adds HfO₂ to HfO₂, which should shift nothing, yet its vacuum step lies 0.26 ± 0.05 V from that of the stack with no layer, for an unknown cause. So the zero of these shifts is unsure by about that much, and those from the blank were mostly more negative than the measured ones.", "threshold_shift_of_all_cells_V": {"mean": -0.002, "standard_error": 0.074, "cells": 120, "mean_from_the_stack_with_no_layer": 0.257}, "r2SCAN": {"vacuum_step_hafnia_less_silica_eV": -1.966, "slab_gap_eV": 3.224, "highest_filled_state_shares": {"Si": 0.0, "O": 0.94, "Hf": 0.04, "Sn": 0.0, "Be": 0.01}, "lowest_empty_state_shares": {"Si": 0.02, "O": 0.56, "Hf": 0.12, "Sn": 0.29, "Be": 0.01}, "threshold_shift_V": 0.492, "largest_force_left_eV_per_angstrom": 0.075, "dopants": {"Be": {"effective_coordination_number": 2.94, "oxygen_bond_angstrom": 1.542, "share_of_its_oxygens_on_Si": 0.45, "share_of_its_oxygens_on_Hf": 0.55}, "Sn": {"effective_coordination_number": 4.96, "oxygen_bond_angstrom": 2.026, "share_of_its_oxygens_on_Si": 0.24, "share_of_its_oxygens_on_Hf": 0.76}}, "Si_O_Si_bridges": 42, "oxygens_on_one_Si": 12, "O_O_bonds": 0}, "structure_from_the_learned_potentials": {"cell_angstrom": [10.5, 10.5, 28.0], "elements": "Si Si O O O O O Si O O Si O O O Si O O O Si O O Si Si O O O O Si O O O O Si O Si O Si O Si O O O O O Si O Si Si Si O O Si Si O O O O O O Si O O O O O Si O Si Si O Si O O O O Hf O Hf Hf Hf O O O O O O Hf Hf Hf O O O Hf Hf Hf O O O O O Hf O O O O Hf Hf O O Hf O Hf O O O Hf Hf O O O Hf Hf O O Hf O Hf Hf O Hf O Hf O O O O O O O O O O O O Sn O O O Sn Be Be Sn O O O O O Sn O O O Be O Be", "tags": "00011101010000001100100100011011000111101101111110000000010110110001011022212212211211211212211211212222111122221212121212111122212211111111222211111111111111111111", "positions_angstrom": [[7.484, 8.54, 6.044], [7.099, 0.85, 6.033], [1.597, 6.34, 5.702], [3.031, 10.085, 12.357], [10.107, 7.578, 17.116], [5.493, 8.578, 13.863], [4.735, 9.194, 8.711], [9.742, 10.02, 10.7], [6.748, 2.186, 5.167], [8.451, 0.36, 11.154], [2.865, 2.581, 6.169], [6.34, 3.605, 7.277], [8.898, 7.745, 6.091], [1.711, 3.65, 5.733], [1.023, 4.974, 6.344], [5.766, 0.5, 6.933], [2.124, 4.619, 12.092], [7.92, 4.378, 12.785], [5.43, 6.338, 5.808], [4.28, 2.982, 5.529], [6.93, 2.261, 11.379], [6.027, 9.98, 8.183], [9.657, 0.68, 7.863], [9.571, 2.84, 11.234], [5.428, 6.012, 7.423], [2.886, 7.628, 7.659], [1.308, 4.886, 7.946], [2.177, 3.406, 13.144], [1.223, 6.342, 10.316], [9.919, 5.189, 6.152], [6.56, 0.399, 9.396], [2.979, 7.066, 12.308], [6.574, 5.019, 8.06], [10.076, 2.051, 8.658], [5.82, 3.424, 5.736], [1.486, 3.139, 9.904], [6.882, 0.677, 10.948], [2.006, 1.989, 12.411], [2.485, 5.95, 11.265], [6.456, 7.503, 5.378], [2.866, 1.0, 10.102], [9.868, 4.655, 9.505], [7.07, 8.876, 7.592], [3.7, 5.625, 10.207], [4.841, 4.511, 10.405], [6.256, 4.84, 9.634], [8.252, 2.841, 12.197], [2.151, 0.635, 11.543], [8.923, 8.646, 13.199], [3.097, 2.569, 7.769], [2.08, 8.963, 5.573], [1.762, 10.338, 6.403], [2.645, 7.499, 6.054], [8.332, 1.097, 7.053], [2.472, 10.2, 7.847], [7.482, 9.965, 5.233], [10.321, 6.966, 8.103], [2.867, 8.618, 10.12], [4.007, 6.961, 5.365], [0.47, 5.769, 9.028], [0.634, 0.167, 11.158], [2.395, 1.121, 5.649], [9.632, 10.012, 9.052], [4.222, 3.108, 9.971], [0.201, 0.15, 6.733], [9.241, 6.435, 6.981], [7.943, 5.784, 7.673], [10.357, 3.131, 9.839], [3.154, 8.936, 8.581], [9.527, 8.689, 11.676], [2.866, 2.446, 9.376], [5.884, 4.93, 5.08], [5.593, 4.251, 20.903], [5.596, 7.751, 20.897], [8.121, 0.758, 21.097], [0.509, 3.087, 15.992], [8.118, 7.756, 21.094], [4.337, 0.751, 22.48], [0.71, 0.756, 18.658], [9.587, 4.254, 22.492], [2.867, 7.748, 21.088], [7.807, 5.855, 15.877], [3.62, 3.44, 13.914], [0.346, 0.764, 20.899], [10.02, 8.827, 14.393], [0.611, 4.368, 17.554], [4.338, 4.249, 22.486], [2.706, 4.121, 18.434], [4.942, 7.375, 18.74], [5.627, 2.503, 22.86], [8.442, 2.047, 13.589], [0.342, 4.251, 20.909], [9.587, 7.754, 22.481], [4.115, 8.545, 11.708], [7.74, 0.88, 18.045], [3.187, 2.497, 22.915], [7.629, 8.279, 16.554], [6.706, 6.28, 19.125], [0.378, 9.506, 22.843], [5.91, 2.844, 14.273], [1.755, 9.502, 21.376], [0.345, 7.75, 20.899], [2.871, 0.754, 21.09], [3.188, 9.499, 22.901], [8.082, 4.454, 18.16], [5.974, 4.104, 18.622], [9.84, 4.006, 19.022], [5.297, 4.468, 11.967], [8.437, 6.009, 22.914], [9.59, 0.755, 22.484], [5.598, 0.761, 20.901], [1.751, 2.501, 21.389], [4.292, 2.836, 18.79], [5.626, 9.502, 22.848], [8.326, 0.533, 15.907], [7.003, 6.004, 21.386], [7.412, 4.024, 15.076], [8.118, 4.254, 21.106], [1.836, 6.039, 19.251], [3.188, 6.004, 22.912], [8.226, 6.486, 17.714], [7.006, 9.506, 21.384], [1.47, 2.668, 19.324], [9.543, 10.102, 18.033], [4.712, 0.615, 18.834], [2.766, 0.69, 18.09], [4.336, 7.749, 22.476], [1.75, 5.998, 21.388], [8.44, 9.505, 22.912], [4.482, 2.514, 15.755], [0.377, 6.006, 22.86], [7.003, 2.505, 21.391], [6.892, 9.992, 19.151], [6.896, 2.389, 19.294], [5.993, 3.823, 16.632], [0.882, 1.176, 16.574], [2.819, 3.499, 16.554], [8.02, 7.296, 13.384], [1.328, 9.34, 19.24], [9.59, 6.146, 19.178], [8.439, 2.504, 22.92], [5.626, 6.003, 22.852], [0.379, 2.501, 22.863], [2.867, 4.25, 21.103], [6.341, 7.358, 15.214], [5.894, 10.249, 11.856], [7.86, 9.884, 13.593], [0.994, 3.604, 14.204], [0.561, 7.529, 18.86], [2.449, 0.799, 16.591], [6.362, 9.621, 13.189], [6.711, 6.022, 12.379], [5.803, 7.348, 11.313], [5.963, 5.619, 14.197], [4.254, 9.185, 18.931], [5.776, 1.095, 17.208], [9.092, 3.345, 15.831], [9.328, 9.278, 16.212], [4.276, 5.428, 18.67], [5.233, 7.271, 16.839], [3.464, 0.926, 15.518], [8.207, 0.768, 14.371], [9.483, 2.054, 18.636], [5.016, 3.711, 13.325]]}, "structure_after_r2SCAN": {"cell_angstrom": [10.5, 10.5, 28.0], "elements": "Si Si O O O O O Si O O Si O O O Si O O O Si O O Si Si O O O O Si O O O O Si O Si O Si O Si O O O O O Si O Si Si Si O O Si Si O O O O O O Si O O O O O Si O Si Si O Si O O O O Hf O Hf Hf Hf O O O O O O Hf Hf Hf O O O Hf Hf Hf O O O O O Hf O O O O Hf Hf O O Hf O Hf O O O Hf Hf O O O Hf Hf O O Hf O Hf Hf O Hf O Hf O O O O O O O O O O O O Sn O O O Sn Be Be Sn O O O O O Sn O O O Be O Be", "tags": "00011101010000001100100100011011000111101101111110000000010110110001011022212212211211211212211211212222111122221212121212111122212211111111222211111111111111111111", "positions_angstrom": [[7.484, 8.54, 6.044], [7.099, 0.85, 6.033], [1.597, 6.34, 5.702], [3.017, 10.109, 12.366], [10.109, 7.719, 17.002], [5.457, 8.68, 13.787], [4.735, 9.194, 8.711], [9.74, 10.066, 10.678], [6.748, 2.186, 5.167], [8.459, 0.429, 11.124], [2.865, 2.581, 6.169], [6.34, 3.605, 7.277], [8.898, 7.745, 6.091], [1.711, 3.65, 5.733], [1.023, 4.974, 6.344], [5.766, 0.5, 6.933], [2.145, 4.644, 11.998], [7.926, 4.476, 12.692], [5.43, 6.338, 5.808], [4.28, 2.982, 5.529], [6.946, 2.349, 11.281], [6.027, 9.98, 8.183], [9.657, 0.68, 7.863], [9.596, 2.876, 11.224], [5.428, 6.012, 7.423], [2.886, 7.628, 7.659], [1.308, 4.886, 7.946], [2.168, 3.464, 13.078], [1.229, 6.384, 10.29], [9.919, 5.189, 6.152], [6.578, 0.425, 9.359], [3.028, 7.082, 12.27], [6.574, 5.019, 8.06], [10.076, 2.051, 8.658], [5.82, 3.424, 5.736], [1.491, 3.137, 9.888], [6.893, 0.753, 10.898], [2.012, 2.024, 12.396], [2.51, 5.994, 11.209], [6.456, 7.503, 5.378], [2.886, 1.012, 10.107], [9.875, 4.669, 9.498], [7.07, 8.876, 7.592], [3.713, 5.671, 10.137], [4.834, 4.543, 10.369], [6.268, 4.86, 9.632], [8.246, 2.926, 12.126], [2.15, 0.66, 11.538], [8.895, 8.723, 13.143], [3.097, 2.569, 7.769], [2.08, 8.963, 5.573], [1.762, 10.338, 6.403], [2.645, 7.499, 6.054], [8.332, 1.097, 7.053], [2.472, 10.2, 7.847], [7.482, 9.965, 5.233], [10.321, 6.966, 8.103], [2.849, 8.646, 10.119], [4.007, 6.961, 5.365], [0.476, 5.779, 9.02], [0.631, 0.205, 11.146], [2.395, 1.121, 5.649], [9.629, 10.015, 9.041], [4.22, 3.135, 9.963], [0.201, 0.15, 6.733], [9.241, 6.435, 6.981], [7.943, 5.784, 7.673], [10.369, 3.143, 9.821], [3.154, 8.936, 8.581], [9.501, 8.733, 11.627], [2.873, 2.452, 9.37], [5.884, 4.93, 5.08], [5.592, 4.411, 20.772], [5.594, 7.912, 20.765], [8.12, 0.918, 20.966], [0.5, 3.211, 15.897], [8.117, 7.916, 20.963], [4.336, 0.911, 22.349], [0.719, 0.897, 18.531], [9.585, 4.414, 22.361], [2.866, 7.908, 20.956], [7.795, 5.964, 15.765], [3.597, 3.546, 13.859], [0.345, 0.924, 20.768], [10.006, 8.926, 14.314], [0.59, 4.53, 17.442], [4.337, 4.409, 22.354], [2.693, 4.276, 18.306], [4.92, 7.524, 18.618], [5.626, 2.663, 22.729], [8.401, 2.147, 13.527], [0.341, 4.411, 20.778], [9.586, 7.914, 22.35], [4.119, 8.601, 11.688], [7.749, 1.033, 17.927], [3.186, 2.657, 22.784], [7.63, 8.39, 16.438], [6.698, 6.452, 18.991], [0.377, 9.666, 22.712], [5.901, 2.949, 14.192], [1.754, 9.662, 21.245], [0.343, 7.91, 20.767], [2.87, 0.914, 20.958], [3.187, 9.659, 22.77], [8.073, 4.606, 18.044], [5.968, 4.262, 18.501], [9.824, 4.159, 18.902], [5.279, 4.543, 11.929], [8.436, 6.169, 22.782], [9.589, 0.915, 22.352], [5.596, 0.921, 20.77], [1.75, 2.661, 21.258], [4.287, 2.988, 18.647], [5.625, 9.662, 22.716], [8.3, 0.644, 15.815], [7.002, 6.164, 21.254], [7.408, 4.124, 14.992], [8.117, 4.415, 20.975], [1.848, 6.214, 19.123], [3.187, 6.164, 22.78], [8.228, 6.628, 17.591], [7.004, 9.666, 21.253], [1.472, 2.815, 19.196], [9.547, 10.248, 17.924], [4.712, 0.769, 18.713], [2.768, 0.842, 17.96], [4.334, 7.909, 22.344], [1.749, 6.159, 21.257], [8.438, 9.665, 22.781], [4.468, 2.624, 15.675], [0.376, 6.166, 22.728], [7.002, 2.665, 21.26], [6.901, 10.151, 19.026], [6.885, 2.539, 19.167], [5.981, 3.959, 16.526], [0.874, 1.301, 16.447], [2.787, 3.622, 16.447], [7.982, 7.383, 13.327], [1.328, 9.484, 19.109], [9.586, 6.302, 19.067], [8.438, 2.664, 22.788], [5.625, 6.163, 22.721], [0.378, 2.661, 22.731], [2.866, 4.41, 20.972], [6.333, 7.46, 15.111], [5.88, 10.361, 11.807], [7.83, 9.965, 13.534], [0.959, 3.694, 14.1], [0.556, 7.677, 18.736], [2.437, 0.923, 16.463], [6.33, 9.721, 13.124], [6.705, 6.089, 12.295], [5.827, 7.44, 11.25], [5.936, 5.727, 14.109], [4.257, 9.344, 18.82], [5.768, 1.238, 17.08], [9.078, 3.435, 15.762], [9.323, 9.407, 16.116], [4.271, 5.571, 18.535], [5.21, 7.425, 16.724], [3.446, 1.053, 15.39], [8.175, 0.861, 14.285], [9.482, 2.204, 18.518], [4.986, 3.814, 13.277]]}, "run_times": ["melt and quench of 2 cells with the learned potential PET-MAD, 64 runs (164 atoms): 2,167 to 7,486 s each on 4 vCPUs (AMD EPYC, Intel Xeon).", "r²SCAN relaxation, 128 runs (164 atoms): 135 to 988 s each on 16 vCPUs (AMD EPYC, Intel Xeon).", "HSE06 single point, 4 runs (164 atoms): 730 to 1,393 s each on 16 vCPUs (AMD EPYC, Intel Xeon)."]}